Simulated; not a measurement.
{"formula": "Hf3TiN4", "space_group": "R-3m", "property": "surface energy and work function", "of": {"face": "(0 0 0 1)", "termination": "half a plane of Ti, with N at 1.21 Å beneath it as cut"}, "method": {"name": "r²SCAN on a slab", "program": "dft", "known_error": "In our r²SCAN tests, work functions were 0.2 eV too low on average and up to 0.7 (37 faces of 16 crystals), and five elements' mean surface energies within 21% of measurement; compounds' are untested."}, "notes": ["The surface stress is rough: in our test on one face of a metal, it went from 0.8 to 1.9 N/m with the mesh and the thickness.", "The cut leaves half of one plane on each side, and a face that ends in a whole plane can have very different values.", "The cut breaks 34.7 Hf–Ti (3.08 Å), 34.7 Ti–N (2.19 Å) and 23.1 Ti–Ti (3.16 Å) bonds per nm², for the two new faces together.", "The slab is bare and stoichiometric. A learned potential (PET-OMat) chose its cut and starting positions, from which r²SCAN relaxed it. A reconstruction may have been missed, and no other thickness was tried.", "The values leave out spin–orbit coupling."], "structure": {"cell": {"a": 3.161, "c": 30.784}, "sites": [["Hf", "3a", 0, 0, 0], ["Hf", "6c", 0, 0, 0.2471], ["Ti", "3b", 0, 0, 0.5], ["N", "6c", 0, 0, 0.1274], ["N", "6c", 0, 0, 0.3764]], "relaxed_in": "r²SCAN", "starting_structure": "a calculated one from the Alexandria database", "slab": {"atoms": 32, "thickness_A": 20.5, "surface_cell": {"a": 3.16, "b": 5.48, "gamma": 90.0}}}, "values": {"surface_energy_J_per_m2": 2.78, "work_function_eV": 3.7, "tensile_surface_stress_averaged_over_directions_N_per_m": -2.0, "outer_atoms_move_out_from_slab_middle_A": {"Ti": -0.3}}, "ground_state": {"method": "r²SCAN", "program": "dft", "energy_above_hull_meV_per_atom": 43, "magnetic_order": "none"}, "notes_on_the_results": {"notes": ["Another cut of this face gives 2.86 J/m²."]}, "run_times": {"this_property": ["The learned potential PET-OMat, first guess at the structure, which DFT may not use (8 atoms): 9 s on 4 vCPUs (AMD EPYC).", "The learned potential PET-OMat, screening and relaxations of candidate slabs, 3 runs (at most 112 atoms): from 26 s (1 face) to 1.9 min (13 faces) on 16 vCPUs, summing to 3.3 min.", "r²SCAN relaxation in a fixed cell (40 atoms, 36 k-points, cell with vacuum, 6 steps): 30 s on 16 vCPUs (AMD EPYC).", "r²SCAN single point (40 atoms, 90 k-points, cell with vacuum): 4 s on one H100 GPU.", "r²SCAN single point (8 atoms, 2,700 k-points): 1.9 min on 4 vCPUs (Intel Xeon Platinum 8488C).", "r²SCAN relaxation in a fixed cell, 4 runs (32 atoms, cell with vacuum): from 52 s (84 k-points, 6 steps) to 2.1 min (48 k-points, 8 steps) on 16 vCPUs (AMD EPYC), summing to 5.7 min.", "r²SCAN single point, 6 runs: from 41 s (8 atoms, 2,592 k-points) to 2.5 min (32 atoms, 108 k-points, cell with vacuum) on 16 vCPUs (AMD EPYC), summing to 7.8 min.", "Together these used 4.7 vCPU-hours and 4 s of an H100.", "These runs were for 5 cuts of its faces together."]}}